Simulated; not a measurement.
{"formula": "Ni6Zn5Si", "space_group": "Immm", "property": "relaxed structure and formation energy", "method": {"name": "r²SCAN", "program": "dft", "known_error": "On alloys and other crystals with few anions or none in our tests, it missed measured formation enthalpies by 0.05 eV per atom and volumes by 1.5% on average. Its competing phases and elements may have used any of our builds. Put on one zero, their energies agreed within 0.13 meV per atom in nine of ten, but about one magnetic run in fifty ended in another state."}, "notes": ["A learned potential took the relaxation's first steps, and DFT finished it. No distortion of lower symmetry was looked for, except any that an order of spins or orbitals brings, so the crystal may be unstable against one.", "The hull is built from a list of measured and predicted phases of these elements, in the same method. Most of those were relaxed by a learned potential and then loosely by DFT, which in a few left the potential's cell as it was.", "In our tests the cohesive energies of 22 transition metals missed by 0.4 eV per atom on average, and a compound carries its elements' errors in proportion.", "The states at the Fermi level are averaged over about 0.1 eV.", "A label such as Ni1 counts that element's sites, in the structure's order.", "The formation energy is relative to ferromagnetic fcc Ni, hcp Zn and diamond Si.", "Our list of phases has no other structure of this formula, so none was compared."], "values": {"formation_energy_eV_per_atom": -0.319, "energy_above_hull_meV_per_atom": 0, "cohesive_energy_eV_per_atom": 3.65, "band_gap_eV": 0.0, "states_at_fermi_level_per_eV_per_atom": 0.37, "unenhanced_sommerfeld_coefficient_mJ_per_K2_per_mol_of_atoms": 0.86, "density_g_per_cm3": 8.55, "volume_Å3_per_atom": 11.45, "magnetic_order": "none", "dimensions_of_bonding": 3, "is_polar": false, "nearest_neighbours_Å": {"Ni–Si": 2.36, "Ni–Zn": 2.44}, "neighbours": {"Ni1": "2 Si at 2.37 Å, 6 Zn (2 at 2.48, 2 at 2.54 and 2 at 2.62 Å) and 4 Ni at 2.62 Å", "Ni2": "1 Si at 2.36 Å, 7 Zn at 2.44 to 2.55 Å and 4 Ni (2 at 2.62 and 2 at 2.76 Å)", "Zn1": "8 Ni (4 at 2.49 and 4 at 2.62 Å) and 4 Zn at 2.60 Å [cuboctahedron]", "Zn2": "8 Ni (2 at 2.53, 2 at 2.54 and 4 at 2.55 Å) and 4 Zn (2 at 2.60 and 2 at 2.62 Å) [cuboctahedron]", "Zn3": "8 Ni (4 at 2.44, 2 at 2.47 and 2 at 2.48 Å), 2 Zn at 2.62 Å and 2 Si at 2.77 Å [distorted cuboctahedron]", "Si": "8 Ni (4 at 2.36 and 4 at 2.37 Å) and 4 Zn at 2.77 Å [distorted cuboctahedron]"}, "shortest_distances_of_other_pairs_Å": {"Si–Si": 3.78}, "lowest_mixture_of_other_formulas": [{"formula": "NiZn", "space_group": "P4/mmm", "share_of_atoms": 0.595, "formation_energy_eV_per_atom": -0.254, "structure_is_from": "the Materials Project"}, {"formula": "Ni2Si", "space_group": "Pnma", "share_of_atoms": 0.25, "formation_energy_eV_per_atom": -0.529, "structure_is_from": "the Materials Project"}, {"formula": "Ni16Zn53", "space_group": "Cmce", "share_of_atoms": 0.155, "formation_energy_eV_per_atom": -0.201, "structure_is_from": "the Materials Project"}], "energy_above_that_mixture_meV_per_atom": -4}, "structure": {"cell": {"a": 3.785, "b": 6.46, "c": 11.237}, "sites": [["Ni", "4g", 0, 0.2799, 0], ["Ni", "8l", 0, 0.2354, 0.3389], ["Zn", "2b", 0, 0.5, 0.5], ["Zn", "4i", 0, 0, 0.1588], ["Zn", "4j", 0.5, 0, 0.3197], ["Si", "2c", 0.5, 0.5, 0]], "relaxed_in": "r²SCAN", "before_relaxation": {"source": "a calculated one from the Alexandria database", "space_group": "Immm", "cell": {"a": 3.819, "b": 6.586, "c": 11.403}, "sites": [["Ni", "4g", 0, 0.2823, 0], ["Ni", "8l", 0, 0.2349, 0.3395], ["Zn", "2b", 0, 0.5, 0.5], ["Zn", "4i", 0, 0, 0.1585], ["Zn", "4j", 0.5, 0, 0.3185], ["Si", "2c", 0.5, 0.5, 0]]}}, "notes_on_the_results": {"notes": ["The relaxed crystal is itself among the listed phases, one from Alexandria.", "No lower state came from starting with parallel spins. The first, coarse run had moments, which died in the relaxation."]}, "run_times": {"relaxation_and_ground_state": ["The learned potential PET-OMat, first guess at the structure, which DFT may not use (12 atoms): 10 s on 4 vCPUs (AMD EPYC).", "r²SCAN single point, 4 runs (12 atoms): from 10 s (240 k-points, light settings) to 24 s (240 k-points, spin-polarised, light settings) on 4 vCPUs (AMD EPYC), summing to 65 s.", "r²SCAN single point (12 atoms, 800 k-points): 12 s on 16 vCPUs (AMD EPYC).", "r²SCAN relaxation, 3 runs (12 atoms): from 18 s (800 k-points, 4 steps) to 23 s (300 k-points, spin-polarised, 6 steps) on 16 vCPUs (AMD EPYC), summing to 63 s.", "r²SCAN single point with band energies (12 atoms, 324 k-points, bands at 263 k-points): 17 s on 16 vCPUs (AMD EPYC).", "Together these used 30 vCPU-minutes."]}}